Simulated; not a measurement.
{"formula": "Ca4Bi6O13", "space_group": "Amm2", "property": "refractive index and optical absorption", "method": {"name": "r²SCAN by independent particles, moved to HSE06's gap, without excitons, local fields, phonons or spin–orbit coupling", "program": "dft", "known_error": "In our tests on 54 crystals with direct gaps over 1.2 eV, it missed the refractive index measured below the gap by 3% on average, while Abbe numbers were about a quarter too high, and absorption near the edge was often only half the measured."}, "notes": ["If p, d or f levels of Bi form a band edge, spin–orbit coupling mixes them, which can brighten a weak or forbidden transition, though not one that parity forbids, and can shrink the spread between polarisations.", "The onsets share the error of HSE06's gap. In our tests on 150 semiconductors to which it gave 1 to 4 eV, HSE06 missed the measured gap by 0.3 eV on average, and was up to about 1 eV too narrow in ionic ones.", "The remaining notes are on the crystal's structure and ground state.", "With spin–orbit coupling a gap in r²SCAN is usually too narrow, so it needn't be nearer the real one than the gap without."], "caution": "Some of these results are doubtful; see the notes after them.", "structure": {"cell": {"a": 7.229, "b": 17.473, "c": 5.935}, "sites": [["Ca", "8f", 0.2469, 0.2147, 0], ["Bi", "4c", 0.2723, 0, 0.0707], ["Bi", "4d", 0, 0.1118, 0.5495], ["Bi", "4e", 0.5, 0.1136, 0.558], ["O", "2a", 0, 0, 0.168], ["O", "4d", 0, 0.217, 0.7156], ["O", "4e", 0.5, 0.2203, 0.706], ["O", "8f", 0.2432, 0.1536, 0.3559], ["O", "8f", 0.267, 0.0895, 0.8401]], "relaxed_in": "r²SCAN", "starting_structure": "a calculated one from the Materials Project"}, "values": {"refractive_index_at_long_wavelengths": 2.22, "electronic_permittivity": 4.92, "refractive_index_at_589_nm": 2.33, "refractive_index_at_589_nm_by_polarisation": {"along a": 2.43, "along b": 2.28, "along c": 2.26}, "birefringence_at_long_wavelengths": 0.124, "birefringence_at_589_nm": 0.163, "abbe_number": 14, "onset_of_direct_absorption_at_1_per_μm_eV": 3.21, "onset_above_band_gap_eV": 0.31, "onset_of_direct_absorption_at_10_per_μm_eV": 3.49, "direct_absorption_at_589_nm_per_μm": 0, "efficiency_of_an_ideal_solar_cell_0.5_μm_thick_by_direct_absorption_percent": 2.6}, "ground_state": {"method": "r²SCAN", "program": "dft", "energy_above_hull_meV_per_atom": 4, "magnetic_order": "none"}, "notes_on_the_results": {"notes": ["Every transition is moved up by 0.63 eV, which makes the least direct gap 2.90 eV, as in HSE06. That is also its band gap. The calculated cell is nearly 2 copies of a smaller one, whose bands it folds together, so the least direct gap here may be an indirect gap of that smaller cell.", "The transition across r²SCAN's least direct gap, at Γ in this cell's folded zone, is weak: its Kane energy 2|p|²/m is 0.01 eV, as a mean over polarisations (0.00 along a, 0.04 along b and 0.00 along c). The first transition at that point whose mean Kane energy is 1 eV or more lies 0.31 eV higher.", "Direct absorption that is under 1 per μm, but can still matter in a thick piece, begins at the least direct gap of 2.90 eV.", "Some polarisation reaches 1 per μm at 3.20 eV, and at 3.54 eV all of them do, a spread of 0.34 eV. By axis, it is first reached at 3.20 eV along a, 3.24 eV along b and 3.54 eV along c.", "Up to 10 eV, the mean ε₂, smoothed by 0.1 eV, has peaks of 2.9 at 4.3 eV and 6.7 at 5.7 eV.", "Sunlight (AM1.5G) offers 2.5 mA/cm² above the band gap of 2.90 eV, of which a film 500 nm thick on a mirror, with no reflection at its front, absorbs 1.1. With only the radiative loss of a perfect absorber with that gap, a film's efficiency would be 2.6%.", "Spin–orbit coupling, which is left out, narrows the band gap by 0.11 eV, and may move the onsets by as much.", "The remaining notes are on the crystal's structure and ground state.", "The crystal's relaxation began in space group Cm with 46 atoms in the primitive cell, and ended within 0.03 Å of the higher symmetry of space group Amm2.", "Without spin–orbit coupling, a wide gap in r²SCAN of an oxide of Bi is typically within about 10% of the measured edge of absorption."]}, "run_times": {"this_property": ["HSE06 single point with band energies (23 atoms, 36 k-points, bands at 5 k-points): 51 s on 16 vCPUs (AMD EPYC).", "r²SCAN single point with independent-particle optics (23 atoms, 48 k-points, 201 bands, k·p interpolation between the k-points): 2.4 min on 4 vCPUs (AMD EPYC).", "r²SCAN single point with independent-particle optics (23 atoms, 48 k-points, 1 k-point for the optics, 55 empty bands): 47 s on 4 vCPUs (AMD EPYC).", "Together these used 26 vCPU-minutes."]}}